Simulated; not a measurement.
{"formula": "Rb6AuH3Cl2", "space_group": "C2/m", "property": "spin–orbit splittings at the band edges", "method": {"name": "r²SCAN with spin–orbit coupling", "program": "dft", "known_error": "In our tests on 11 semiconductors with no atom heavier than tellurium, r²SCAN's split-off energies were typically 5% under the measured ones (in Carrier and Wei, arXiv:cond-mat/0403409), while its gaps are usually too narrow, and its spin splittings have had only one test against measurement (Sakano et al., arXiv:1205.3005)."}, "notes": ["The bands, and so the gap, were made self-consistent with spin–orbit coupling, with no atom moved.", "The crystal has an inversion, which with time reversal keeps every level twofold, so no band's spins are split.", "Coordinates of k are in the reciprocal axes of the conventional cell.", "The remaining notes are on the crystal's structure and ground state.", "In our tests on compounds of Rh, Ir, Pd, Pt or Au with oxygen or a halogen, the gap in r²SCAN+rVV10 was typically 30 to 50% narrower than HSE06's, which may itself be too wide."], "structure": {"cell": {"a": 19.554, "b": 4.433, "c": 9.015, "beta": 103.79}, "sites": [["Rb", "4i", 0.1625, 0, 0.5957], ["Rb", "4i", 0.1751, 0, 0.0744], ["Rb", "4i", 0.495, 0, 0.2754], ["Au", "2a", 0, 0, 0], ["H", "2c", 0, 0, 0.5], ["H", "4i", 0.3327, 0, 0.1691], ["Cl", "4i", 0.3335, 0, 0.6653]], "relaxed_in": "r²SCAN+rVV10", "starting_structure": "a calculated one from the Alexandria database"}, "values": {"r²SCAN_gap_without_the_coupling_eV": 3.1, "r²SCAN_gap_with_the_coupling_eV": 3.0, "valence_top_at": "near k = (0, 0.44, 0)", "conduction_bottom_at": "zone-boundary point k = (0.5, 0.5, 0)", "valence_spin_splitting_meV": 0, "valence_spin_splitting_coefficient_α_eV_Å": 0, "conduction_spin_splitting_meV": 0, "conduction_spin_splitting_coefficient_α_eV_Å": 0}, "ground_state": {"method": "r²SCAN+rVV10", "program": "dft", "energy_above_hull_meV_per_atom": 37, "magnetic_order": "none"}, "notes_on_the_results": {"notes": ["Without the coupling, neither edge is a threefold level that lies clear of the other bands, so no split-off energy is given."]}, "run_times": {"this_property": ["r²SCAN single point, 2 runs (12 atoms): 10 s (24 k-points) and 22 s (108 k-points) on 4 vCPUs (Intel Xeon).", "r²SCAN single point with band energies, 2 runs (12 atoms, 24 k-points): 8 s (bands at 65 k-points) and 8 s (bands at 46 k-points) on 16 vCPUs (Intel Xeon).", "r²SCAN single point with band energies (12 atoms, 24 k-points, bands at 15 k-points): 12 s on 4 vCPUs (Intel Xeon).", "r²SCAN+SOC single point with band energies (12 atoms, 24 k-points, with a search for the band edges over many further k-points): 10 s on 16 vCPUs (Intel Xeon).", "Together these used 9.9 vCPU-minutes."]}}